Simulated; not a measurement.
{"formula": "ScMgIrPd", "space_group": "P4mm", "property": "orbital make-up of the electronic states", "method": {"name": "r²SCAN, with Löwdin's projections of the states", "program": "our DFT code", "known_error": "In our tests on 61 crystals, our DFT code and VASP agreed within 0.05 eV on a centre and 1 point on a share nine times in ten, but another choice of orbitals often changes a share by 10 to 60% of itself, and typically moves a centre by 0.1 eV, or by 0.3 for an early metal's d and 0.7 for a metal's p."}, "notes": ["Our DFT code projects the states on free atoms' orbitals, made orthogonal by Löwdin's method, and our own script averages over energy, so counts and shares are approximate.", "A shell's centre is the mean energy of the middle 80% of its filled states, over all its element's atoms, and its marks are the means around their 10% and 90% points. Its count includes its share of the bonds, so a formally empty shell has one too.", "Energies are from the Fermi level, and states are counted down to −12 eV, or −17 for Sc 3d. A shell may have gaps between its marks, so its centre is a mean and needn't be a level. Weight in a distant band can pull a mark far out, and the centre too.", "Densities of states are of both spins, and are converged to about 5%, except beside narrow peaks and in dips. Those at the Fermi level are averaged over about 0.1 eV, so beside a steep edge they take in its tail.", "The d shell of Sc is wide enough to take in part of the neighbours' states, so its weight in the filled states and at the Fermi level can be too high.", "These states are calculated without spin–orbit coupling, which would split Ir 5d."], "caution": "Some of these results are doubtful; see the notes after them.", "structure": {"cell": {"a": 3.217, "c": 6.247}, "sites": [["Sc", "1a", 0, 0, 0], ["Mg", "1a", 0, 0, 0.4856], ["Ir", "1b", 0.5, 0.5, 0.2401], ["Pd", "1b", 0.5, 0.5, 0.7329]], "relaxed_in": "r²SCAN", "starting_structure": "a calculated one from the Open Quantum Materials Database"}, "values": {"filled_shells": {"Sc 3d": {"electrons_per_atom": 1.9, "centre_eV": -2.78, "lower_mark_eV": -4.6, "upper_mark_eV": -0.7}, "Ir 5d": {"electrons_per_atom": 8.3, "centre_eV": -2.81, "lower_mark_eV": -4.4, "upper_mark_eV": -1.6}, "Pd 4d": {"electrons_per_atom": 9.5, "centre_eV": -3.54, "lower_mark_eV": -4.6, "upper_mark_eV": -2.2}}, "states_at_the_fermi_level_per_eV_per_atom": 0.21, "mean_states_per_eV_per_atom_in_ranges_from_the_fermi_level": {"−1.5 to 0 eV": 0.33, "−0.3 to 0 eV": 0.22, "0 to 0.3 eV": 0.22, "0 to 1.5 eV": 0.46}, "shares_at_the_fermi_level_percent": {"Sc 3d": 27, "Ir 5d": 20, "Pd 4d": 8, "the rest": 45}, "states_at_the_fermi_level_per_eV_per_atom_of_its_element": {"Sc 3d": 0.23, "Ir 5d": 0.17, "Pd 4d": 0.064}}, "ground_state": {"method": "r²SCAN", "program": "our DFT code", "energy_above_hull_meV_per_atom": 74, "magnetic_order": "none"}, "notes_on_the_results": {"notes": ["Within 1.5 eV of the Fermi level the density of states, per eV and atom and averaged over about 0.1 eV, is highest (0.66) at the lower end of that range. Within 1.5 eV of the Fermi level it is lowest (0.20) at +0.10 eV.", "The rest of the states lies in shells that aren't named, such as most elements' outer s, or in no orbital, as between the atoms. At the Fermi level it is so large that the named shells are a poor description. Most metals' empty p shells aren't projected on, so their neighbours' counts and shares take in part of that weight."]}, "run_times": {"this_property": ["Our DFT code, r²SCAN single point with density of states (4 atoms, 726 k-points, 4,400-point k-mesh for the density of states): 31 s on 4 vCPUs (AMD EPYC)."]}}